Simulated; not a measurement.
{"formula": "Mg3TeO6", "space_group": "R-3", "property": "point defect", "of": {"defect": "interstitial Te"}, "method": {"name": "HSE06 supercell at one k-point, with the atoms held where r²SCAN left them after a search in PBEsol, and corrected for its size", "program": "VASP 6.6.1, with our DFT code for the band gap and the permittivities, and pydefect 0.10.1 for the correction", "known_error": "This sort of defect wasn't checked systematically, but donors' levels deeper than 0.1 eV were 0.3 eV from measured ones on average, and anion vacancies' 0.5 eV."}, "notes": ["Charges from +6 to +2 were calculated, in a supercell of 80 atoms whose images lie 10.3 Å apart. There, at one mean-value k-point, away from Γ, VASP relaxed 19 defect structures with PBEsol, and then, with r²SCAN, the best at each charge that the defect held. A relaxation stops, often at its first step in the second functional, once it is predicted to gain under 4 meV more in the first or 8 meV in the second, and that gain is counted. One that runs out of steps may have up to 50 meV left. The size correction (after Kumagai and Oba) uses a static permittivity of 7.6 to 9.2 by axis.", "VASP then ran HSE06 on four of the defect's structures and on the perfect cell, with the atoms held. Those are the states that were stable in r²SCAN or might become so, and the hybrid hasn't tested any other charge. The valence-band top is the perfect cell's highest level, moved by r²SCAN's step from its k-point to the true top, and the gap of 5.1 eV is HSE06's by our DFT code. These values leave out spin–orbit coupling, which hardly changes the ground state's gap.", "The remaining notes are on the crystal's structure and ground state.", "The gap in r²SCAN is typically 20 to 30% too narrow, by our tests."], "caution": "Some of these results are doubtful; see the notes after them.", "structure": {"cell": {"a": 8.6, "c": 10.323}, "sites": [["Mg", "18f", 0.0404, 0.2654, 0.2111], ["Te", "3a", 0, 0, 0], ["Te", "3b", 0, 0, 0.5], ["O", "18f", 0.025, 0.1857, 0.8844], ["O", "18f", 0.0291, 0.2017, 0.4006]], "relaxed_in": "r²SCAN", "starting_structure": "a calculated one from the Materials Project"}, "values": {"host_band_gap_eV": 5.1, "stable_charges": null, "transition_levels": [{"charges": "+4/+3", "above_valence_band_eV": 2.84, "below_conduction_band_eV": 2.26}, {"charges": "+3/+2", "above_valence_band_eV": 2.92, "below_conduction_band_eV": 2.18}, {"charges": "+2/+1", "above_valence_band_eV": null, "below_conduction_band_eV": null}, {"charges": "+1/0", "above_valence_band_eV": null, "below_conduction_band_eV": null}]}, "ground_state": {"method": "r²SCAN", "program": "our DFT code", "energy_above_hull_meV_per_atom": 0, "magnetic_order": "none"}, "notes_on_the_results": {"notes": ["As the Fermi level rises through the gap, the defect's charge seems to go from +4 to +3, then +2, then +1, then 0. (+4/+3) lies 2.84 eV above the valence-band top and 2.26 eV below the conduction-band bottom. (+3/+2) lies 2.92 eV above the valence-band top and 2.18 eV below the conduction-band bottom. (+2/+1) isn't settled: at a charge of +1, no state was found that holds its electron, but with a calculated band mass of 0.45 free-electron masses that would be bound too tightly for a hydrogen-like model. (+1/0) isn't settled: at a charge of +1, no state was found that holds its electron, but with a calculated band mass of 0.45 free-electron masses that would be bound too tightly for a hydrogen-like model. It isn't known whether the defect can turn negative.", "Counting from the valence-band top, the study from r²SCAN's energies, in the same gap, has (+4/+3) at 2.86 eV; (+3/+2) at 3.04 eV; (+2/+1) not settled; (+1/0) not settled. Not all of that study's levels are settled.", "At a charge of +4, it has 4 O at 1.93 to 2.10 Å, and one Mg atom has moved 2.3 Å away from it. At a charge of +3, with one unpaired electron and 87% of the atoms' spin on one Te and four O, it has 4 O at 1.86 to 2.09 Å, and one Mg atom has moved 2.2 Å away from it. At a charge of +2, it has 3 O at 1.93 Å, and one Mg atom has moved 1.8 Å away from it.", "Each charge's spin was chosen at a k-point that splits degenerate levels, and in PBEsol unless another came close there, so a higher one may be the true one. Only its likeliest places were calculated, so a lower one may have been missed. At a charge of +4 and +3 it has pushed one Mg so far that it may have taken that atom's site, and left that atom as the interstitial. The two may then cost less apart. Only the nearest neighbours are listed, so longer bonds may be left out.", "The charge +3 is stable by only 0.04 eV, which is within this method's error, so it may not be stable at all. HSE06 often makes so wide a gap too narrow, by a few tenths of an eV or, in the widest, by over 2 eV, so levels may lie further from one edge or both than is given, and one just inside the true gap may be missed.", "The remaining notes are on the crystal's structure and ground state.", "Learned potentials relaxed some other structures of this formula and put them higher, and DFT didn't calculate them, so one may still be lower."]}, "run_times": {"this_property": ["Our DFT code, r²SCAN single point (20 atoms, 54 k-points): 5 s on 4 vCPUs (AMD EPYC 9R45).", "Our DFT code, HSE06 single point with band energies (20 atoms, 3×3×3 k-mesh, bands at 2 k-points): 34 s on 16 vCPUs (AMD EPYC).", "Our DFT code, r²SCAN single point with band energies (20 atoms, 108 k-points, bands at 4 k-points): 10 s on 4 vCPUs (AMD EPYC).", "Our DFT code, r²SCAN DFPT Γ-point phonons, permittivity and Born charges with their ground state (20 atoms, 54 k-points, further k-points of its own for the field's response): 30 s on 16 vCPUs (AMD EPYC).", "pydefect, finite-size charge corrections, 30 runs: 2 to 3 s each on 4 vCPUs (AMD EPYC), summing to 72 s.", "Its runs, timed or not, include those on the perfect crystal, and the semilocal search for the defect's structures."]}}